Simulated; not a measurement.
{"material": "amorphous SiO₂/largely crystalline HfO₂ with an oxide layer of 75% Gd and 25% Dy", "family": "dipole layers between amorphous silica and largely crystalline hafnia", "design": {"dopant": "Dy", "codopant": "Gd", "share": 75}, "added_cations_1e14_per_cm2": {"Dy": 1.81, "Gd": 5.44}, "method": "Learned potentials made this structure. NEP89 quenched the two films, and PET-MAD relaxed them, and then, with every mass set to 25 u, melted the middle of the stack at 5000 K, held it at 3200 K for 4.5 ps, cooled it to 1400 K in 9 ps and then to 100 K, and relaxed it. r²SCAN in VASP at 420 eV (PAW, Γ point, dipole correction) then relaxed it for up to 12 steps, towards 0.12 eV/Å. Atoms tagged 0 stayed where the potentials put them, and those tagged 2 moved as one body. A threshold shift is the vacuum step of a blank, which is the same stack with a layer of HfO₂, less this stack's. The learned potential is poor for open 4f shells, so it melted Y in place of Dy, and only the DFT relaxation tells the two apart. There Dy is trivalent, with its 4f electrons held in the core, so their levels are left out of the gap. The learned potential is poor for open 4f shells, so it melted Y in place of Gd, and only the DFT relaxation tells the two apart. There Gd is trivalent, with its 4f electrons held in the core, so their levels are left out of the gap. Our DFT code has no PAW file of Eu, Gd or Yb with 4f in the core, so VASP calculated these cells. The undoped ones are our DFT code's.", "check_against_measurements": "This method missed its check: for six elements, differences between mean shifts were 0.32 V off, where 0.25 was allowed and predicting no change gives 0.44. That supports a large change's direction, and not its size. The other quantities are unchecked. Measured with Dy alone, in other stacks: about −0.25 V from a 1 nm cap, of which an unknown share reached the interface (Van Elshocht et al., Journal of Vacuum Science and Technology B 27, 209, 2009). Measured with Gd alone, in other stacks: about −0.35 V from a cap of unknown dose, though +0.11 V without the gate's silicon overlayer (Caraveo-Frescas et al., Applied Physics Letters, 2012).", "limits": "There is no silicon channel, gate metal or fixed charge, and the layer was put at the interface by hand. The potentials have no explicit long-range electrostatics. PET-MAD's energies favour large dipoles more than r²SCAN's do, so it probably exaggerates differences between layers. The slab's free faces can set its gap. The melt's height is fixed by an assumed volume for each oxide, which the added thickness mostly repeats.", "note": "This is one small glass. Its step scatters from glass to glass by 0.6 to 1.2 V, depending on the layer, so only the mean of many is a prediction. A state's shares are of its weight inside VASP's PAW spheres, and another division would give other shares.", "caution": "Some of these results are doubtful; see the notes after them.", "zero_of_the_shifts": "The blank only adds HfO₂ to HfO₂, which should shift nothing, yet its vacuum step lies 0.26 ± 0.05 V from that of the stack with no layer, for an unknown cause. So the zero of these shifts is unsure by about that much, and those from the blank were mostly more negative than the measured ones.", "threshold_shift_of_all_cells_V": {"mean": -0.475, "standard_error": 0.069, "cells": 128, "mean_from_the_stack_with_no_layer": -0.21}, "r2SCAN": {"vacuum_step_hafnia_less_silica_eV": -1.56, "slab_gap_eV": 4.13, "highest_filled_state_shares": {"O": 0.9, "Si": 0.0, "Hf": 0.04, "Dy": 0.02, "Gd": 0.03}, "lowest_empty_state_shares": {"O": 0.14, "Si": 0.0, "Hf": 0.86, "Dy": 0.0, "Gd": 0.0}, "threshold_shift_V": -0.346, "largest_force_left_eV_per_angstrom": 0.069, "dopants": {"Dy": {"effective_coordination_number": 5.25, "oxygen_bond_angstrom": 2.232, "share_of_its_oxygens_on_Si": 0.42, "share_of_its_oxygens_on_Hf": 0.42}, "Gd": {"effective_coordination_number": 5.45, "oxygen_bond_angstrom": 2.314, "share_of_its_oxygens_on_Si": 0.29, "share_of_its_oxygens_on_Hf": 0.62}}, "Si_O_Si_bridges": 44, "oxygens_on_one_Si": 8, "O_O_bonds": 0}, "structure_from_the_learned_potentials": {"cell_angstrom": [10.5, 10.5, 29.0], "elements": "O O O O O Si O Si O O O O Si O Si O Si O Si O O O O Si O Si Si Si O Si O O O Si O Si Si O Si Si O O Si O O Si O Si O O O O O O O Si Si O O O O Si O O O O O O Si O O Si O Hf O O O O Hf Hf O O Hf O O Hf O O Hf O Hf O O O O O Hf O Hf O O O O O O O Hf O O O Hf Hf Hf O O Hf O Hf Hf O O O Hf Hf Hf O O O O O O Hf Hf Hf O O Hf O O O O O O Hf Dy Gd Gd Gd O Dy O O Gd O O O O Gd O O O O Gd O", "tags": "00010111010101100110000000010110111000000010110111001100010111111011110112222121121122112121222212112222122121122112121222111122211211121111121211111111111111111111", "positions_angstrom": [[1.98, 3.914, 7.883], [7.871, 2.614, 8.001], [5.545, 5.747, 6.505], [5.23, 8.108, 10.388], [4.013, 0.08, 5.925], [2.516, 2.034, 11.345], [3.704, 5.35, 10.306], [0.837, 4.555, 11.622], [9.98, 6.447, 5.123], [9.108, 1.993, 14.4], [4.756, 4.007, 8.273], [7.805, 0.836, 12.107], [0.583, 4.335, 8.613], [7.089, 9.77, 9.813], [4.066, 8.824, 11.305], [0.914, 9.46, 8.863], [7.845, 2.907, 6.386], [1.387, 3.094, 11.788], [2.116, 10.436, 9.45], [8.814, 4.104, 5.865], [8.344, 1.584, 5.551], [6.611, 7.559, 8.182], [1.002, 4.284, 5.47], [5.262, 9.753, 6.541], [1.362, 9.98, 6.349], [8.335, 0.04, 6.073], [10.143, 5.045, 5.964], [8.725, 8.406, 13.187], [5.351, 8.254, 5.918], [7.185, 3.865, 11.6], [9.332, 9.375, 14.34], [2.798, 0.661, 8.177], [7.562, 5.351, 12.277], [8.176, 10.367, 10.877], [3.254, 1.558, 12.658], [9.176, 7.733, 5.762], [5.084, 4.227, 6.703], [10.095, 8.07, 7.058], [2.203, 3.553, 6.295], [0.196, 9.522, 7.414], [6.27, 3.27, 6.135], [4.989, 9.603, 8.128], [7.752, 1.623, 13.544], [9.394, 0.018, 7.328], [9.008, 0.894, 9.896], [4.475, 3.98, 9.863], [2.123, 1.965, 5.99], [3.354, 6.141, 11.652], [8.784, 9.072, 11.679], [4.371, 6.046, 12.9], [6.756, 10.362, 6.412], [8.835, 9.25, 5.144], [2.928, 7.664, 11.465], [4.577, 9.394, 12.686], [10.26, 2.956, 8.786], [2.582, 0.539, 6.577], [6.294, 7.138, 6.635], [3.33, 9.815, 10.278], [7.734, 7.048, 5.954], [7.024, 3.019, 12.987], [8.305, 3.34, 10.55], [8.935, 5.541, 13.214], [5.83, 3.986, 10.754], [1.942, 5.548, 12.323], [1.556, 1.021, 10.495], [10.331, 5.324, 7.566], [3.566, 2.728, 10.29], [0.696, 5.026, 10.077], [8.835, 2.4, 9.313], [6.701, 0.734, 14.402], [3.7, 4.014, 5.887], [6.0, 8.764, 9.134], [5.129, 2.396, 20.206], [1.668, 7.366, 22.349], [5.165, 0.683, 23.877], [10.417, 0.996, 22.05], [5.164, 3.49, 23.814], [1.571, 4.837, 19.744], [8.668, 2.116, 22.344], [3.049, 3.326, 16.306], [8.705, 7.522, 20.215], [1.665, 0.683, 23.872], [3.428, 3.722, 19.732], [9.575, 7.016, 13.041], [5.169, 8.743, 23.823], [5.168, 7.367, 22.353], [3.201, 4.794, 17.797], [1.631, 10.134, 20.069], [3.418, 10.032, 23.448], [8.844, 10.017, 19.718], [10.419, 10.034, 23.446], [4.204, 4.637, 15.235], [3.417, 0.997, 22.056], [8.668, 5.931, 23.874], [5.163, 5.929, 23.876], [6.921, 8.775, 21.871], [1.64, 1.055, 18.498], [10.417, 6.249, 22.054], [8.346, 1.043, 18.496], [10.207, 4.798, 17.813], [1.666, 5.93, 23.87], [3.417, 6.25, 22.054], [1.664, 3.49, 23.809], [6.917, 6.251, 22.061], [3.534, 10.244, 18.318], [3.411, 3.52, 21.859], [10.415, 4.779, 23.439], [6.493, 10.402, 18.734], [10.417, 8.77, 21.868], [10.224, 2.046, 18.394], [10.366, 3.631, 19.708], [3.413, 4.78, 23.44], [5.166, 2.116, 22.347], [8.487, 2.339, 20.197], [3.381, 2.301, 18.212], [6.918, 10.033, 23.452], [6.769, 2.32, 18.053], [1.666, 2.115, 22.341], [5.077, 1.064, 17.667], [1.67, 8.741, 23.818], [8.666, 3.492, 23.813], [10.412, 3.521, 21.856], [0.034, 8.895, 19.622], [1.637, 6.272, 18.203], [7.072, 8.792, 19.736], [3.358, 7.478, 18.344], [6.915, 3.524, 21.861], [6.917, 1.001, 22.063], [8.669, 8.742, 23.826], [8.697, 4.826, 20.026], [5.106, 7.176, 15.885], [6.915, 4.781, 23.445], [6.79, 3.666, 19.681], [3.275, 8.857, 19.819], [7.213, 7.636, 18.074], [8.672, 0.684, 23.874], [8.697, 6.166, 18.564], [1.647, 2.343, 20.169], [5.206, 7.981, 20.126], [5.086, 4.907, 19.757], [1.386, 1.881, 16.459], [3.426, 8.774, 21.867], [1.664, 7.562, 20.152], [8.668, 7.369, 22.354], [2.599, 5.885, 14.546], [5.995, 5.972, 14.324], [5.286, 6.273, 17.993], [3.446, 8.699, 16.444], [4.444, 1.962, 15.93], [4.299, 0.488, 14.133], [8.567, 5.113, 14.728], [5.244, 10.044, 16.29], [7.257, 9.473, 15.609], [7.287, 7.93, 13.864], [0.671, 9.902, 17.768], [7.093, 5.0, 18.03], [2.41, 9.946, 15.073], [0.302, 10.496, 15.622], [1.476, 4.204, 15.227], [10.384, 7.364, 18.256], [1.933, 6.954, 16.271], [8.69, 0.202, 16.732], [10.028, 3.547, 15.781], [10.034, 4.564, 12.557]]}, "structure_after_r2SCAN": {"cell_angstrom": [10.5, 10.5, 29.0], "elements": "O O O O O Si O Si O O O O Si O Si O Si O Si O O O O Si O Si Si Si O Si O O O Si O Si Si O Si Si O O Si O O Si O Si O O O O O O O Si Si O O O O Si O O O O O O Si O O Si O Hf O O O O Hf Hf O O Hf O O Hf O O Hf O Hf O O O O O Hf O Hf O O O O O O O Hf O O O Hf Hf Hf O O Hf O Hf Hf O O O Hf Hf Hf O O O O O O Hf Hf Hf O O Hf O O O O O O Hf Dy Gd Gd Gd O Dy O O Gd O O O O Gd O O O O Gd O", "tags": "00010111010101100110000000010110111000000010110111001100010111111011110112222121121122112121222212112222122121122112121222111122211211121111121211111111111111111111", "positions_angstrom": [[1.98, 3.914, 7.883], [7.871, 2.614, 8.001], [5.545, 5.747, 6.505], [5.222, 8.112, 10.387], [4.013, 0.08, 5.925], [2.38, 2.094, 11.258], [3.611, 5.391, 10.157], [0.72, 4.561, 11.613], [9.98, 6.447, 5.123], [8.97, 1.912, 14.233], [4.756, 4.007, 8.273], [7.628, 0.828, 11.992], [0.583, 4.335, 8.613], [7.039, 9.827, 9.7], [4.022, 8.808, 11.272], [0.914, 9.46, 8.863], [7.845, 2.907, 6.386], [1.185, 3.065, 11.74], [2.106, 10.434, 9.442], [8.814, 4.104, 5.865], [8.344, 1.584, 5.551], [6.611, 7.559, 8.182], [1.002, 4.284, 5.47], [5.262, 9.753, 6.541], [1.362, 9.98, 6.349], [8.335, 0.04, 6.073], [10.143, 5.045, 5.964], [8.489, 8.38, 13.027], [5.351, 8.254, 5.918], [7.07, 3.846, 11.505], [9.002, 9.379, 14.172], [2.798, 0.661, 8.177], [7.441, 5.354, 12.096], [8.1, 10.386, 10.781], [3.253, 1.745, 12.518], [9.176, 7.733, 5.762], [5.084, 4.227, 6.703], [10.095, 8.07, 7.058], [2.203, 3.553, 6.295], [0.196, 9.522, 7.414], [6.27, 3.27, 6.135], [4.989, 9.603, 8.128], [7.568, 1.597, 13.429], [9.394, 0.018, 7.328], [9.01, 0.9, 9.878], [4.354, 3.984, 9.809], [2.123, 1.965, 5.99], [3.249, 6.139, 11.517], [8.651, 9.056, 11.543], [4.31, 5.995, 12.709], [6.756, 10.362, 6.412], [8.835, 9.25, 5.144], [2.848, 7.674, 11.376], [4.476, 9.352, 12.679], [10.26, 2.956, 8.786], [2.582, 0.539, 6.577], [6.294, 7.138, 6.635], [3.338, 9.844, 10.262], [7.734, 7.048, 5.954], [6.926, 3.041, 12.917], [8.227, 3.33, 10.504], [8.764, 5.579, 13.079], [5.673, 3.889, 10.738], [1.868, 5.542, 12.242], [1.483, 0.979, 10.488], [10.331, 5.324, 7.566], [3.334, 2.804, 10.147], [0.616, 5.044, 10.068], [8.832, 2.402, 9.298], [6.483, 0.759, 14.275], [3.7, 4.014, 5.887], [5.98, 8.756, 9.116], [4.718, 2.454, 19.786], [1.214, 7.452, 21.926], [4.711, 0.769, 23.454], [9.963, 1.082, 21.627], [4.71, 3.576, 23.392], [1.141, 4.942, 19.387], [8.214, 2.202, 21.921], [2.778, 3.412, 16.015], [8.216, 7.584, 19.802], [1.211, 0.769, 23.449], [2.981, 3.861, 19.36], [9.411, 7.039, 12.898], [4.715, 8.829, 23.4], [4.715, 7.453, 21.93], [2.768, 4.943, 17.464], [1.178, 10.249, 19.711], [2.964, 10.118, 23.025], [8.43, 10.099, 19.353], [9.965, 10.12, 23.023], [4.087, 4.663, 15.112], [2.963, 1.083, 21.634], [8.214, 6.016, 23.451], [4.709, 6.015, 23.453], [6.468, 8.861, 21.448], [1.262, 1.178, 18.134], [9.963, 6.335, 21.632], [7.952, 1.152, 18.156], [9.84, 4.951, 17.474], [1.212, 6.016, 23.447], [2.963, 6.336, 21.631], [1.21, 3.576, 23.386], [6.463, 6.337, 21.638], [3.119, 10.411, 18.028], [2.957, 3.606, 21.436], [9.961, 4.865, 23.016], [6.108, 10.544, 18.448], [9.963, 8.856, 21.445], [9.801, 2.195, 17.966], [9.94, 3.746, 19.318], [2.959, 4.866, 23.018], [4.712, 2.201, 21.924], [8.086, 2.446, 19.818], [2.993, 2.438, 17.894], [6.465, 10.119, 23.03], [6.406, 2.446, 17.691], [1.212, 2.201, 21.918], [4.706, 1.182, 17.433], [1.217, 8.827, 23.395], [8.212, 3.577, 23.39], [9.958, 3.607, 21.433], [-0.387, 9.021, 19.218], [1.162, 6.392, 17.824], [6.649, 8.886, 19.335], [2.858, 7.614, 17.999], [6.461, 3.61, 21.438], [6.464, 1.087, 21.64], [8.215, 8.828, 23.403], [8.259, 4.92, 19.594], [4.517, 7.246, 15.475], [6.462, 4.866, 23.022], [6.375, 3.781, 19.279], [2.811, 8.976, 19.44], [6.826, 7.82, 17.588], [8.218, 0.77, 23.451], [8.265, 6.283, 18.153], [1.198, 2.448, 19.775], [4.775, 8.067, 19.682], [4.664, 4.974, 19.389], [1.082, 2.046, 16.162], [2.972, 8.859, 21.444], [1.189, 7.675, 19.768], [8.215, 7.455, 21.931], [2.578, 6.048, 14.407], [5.855, 5.893, 14.193], [4.782, 6.4, 17.631], [2.961, 8.898, 16.109], [4.151, 2.019, 15.696], [4.152, 0.567, 13.955], [8.314, 5.184, 14.579], [4.883, 10.099, 16.1], [6.909, 9.382, 15.49], [7.06, 7.854, 13.672], [0.363, 10.002, 17.389], [6.647, 5.154, 17.642], [2.074, 10.193, 14.692], [-0.076, 10.67, 15.23], [1.327, 4.363, 14.944], [9.924, 7.502, 17.859], [1.483, 7.073, 15.94], [8.33, 0.207, 16.495], [9.871, 3.635, 15.522], [9.919, 4.582, 12.558]]}, "notes_on_the_results": {"known_limit": "Where our DFT code holds a lanthanide's 4f shell in the core, it uses pslibrary's PAW files with an added f projector. That projector was set by agreement with VASP, so a repeat in VASP isn't wholly independent. "}, "run_times": ["melt and quench of 2 cells with the learned potential PET-MAD, 64 runs (164 atoms): 1,963 to 4,196 s each on 4 vCPUs (AMD EPYC, Intel Xeon).", "r²SCAN relaxation in VASP, 128 runs (164 atoms): 984 to 3,728 s each on 16 vCPUs (AMD EPYC, Intel Xeon).", "HSE06 single point in VASP, 4 runs (164 atoms): 1,331 to 1,927 s each on 16 vCPUs (AMD EPYC, Intel Xeon)."]}